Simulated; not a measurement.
{"formula": "CsRbHfO3", "space_group": "Cmcm", "property": "refractive index and optical absorption", "method": {"name": "r²SCAN by independent particles, moved to HSE06's gap, without excitons, local fields, phonons or spin–orbit coupling", "program": "dft", "known_error": "In our tests on 54 crystals with direct gaps over 1.2 eV, it missed the refractive index measured below the gap by 3% on average, while Abbe numbers were about a quarter too high, and absorption near the edge was often only half the measured."}, "notes": ["The remaining notes are on the crystal's structure and ground state.", "The gap in r²SCAN is typically 20 to 30% too narrow, by our tests."], "caution": "The crystal's structure or ground state is in some doubt; see the notes after the results.", "structure": {"cell": {"a": 6.685, "b": 12.963, "c": 5.928}, "sites": [["Cs", "4c", 0, 0.2504, 0.25], ["Rb", "4c", 0, 0.5867, 0.25], ["Hf", "4c", 0, 0.9512, 0.25], ["O", "4c", 0, 0.8032, 0.25], ["O", "8e", 0.1956, 0, 0]], "relaxed_in": "r²SCAN", "starting_structure": "a calculated one, made by putting other elements into a structure from the Materials Project or the Crystallography Open Database and relaxing it with the learned potential PET-OMat"}, "values": {"refractive_index_at_long_wavelengths": 1.76, "electronic_permittivity": 3.09, "refractive_index_at_589_nm": 1.78, "refractive_index_at_589_nm_by_polarisation": {"along a": 1.75, "along b": 1.8, "along c": 1.8}, "birefringence_at_long_wavelengths": 0.053, "birefringence_at_589_nm": 0.055, "abbe_number": 43, "onset_of_direct_absorption_at_1_per_μm_eV": 5.44, "onset_above_band_gap_eV": 0.62, "onset_of_direct_absorption_at_10_per_μm_eV": 6.32, "direct_absorption_at_589_nm_per_μm": 0, "efficiency_of_an_ideal_solar_cell_0.5_μm_thick_by_direct_absorption_percent": 0.0}, "ground_state": {"method": "r²SCAN", "program": "dft", "energy_above_hull_meV_per_atom": 20, "magnetic_order": "none"}, "notes_on_the_results": {"notes": ["Every transition is moved up by 0.82 eV, which makes the least direct gap 4.85 eV, as in HSE06. The band gap in HSE06 is 4.82 eV, and without phonons nothing is absorbed between the two.", "The transition across r²SCAN's least direct gap, at Γ, is weak: its Kane energy 2|p|²/m is 0.01 eV, as a mean over polarisations (0.00 along a, 0.00 along b and 0.04 along c). The first transition at that point whose mean Kane energy is 1 eV or more lies 1.05 eV higher.", "Direct absorption that is under 1 per μm, but can still matter in a thick piece, begins at the least direct gap of 4.85 eV.", "Some polarisation reaches 1 per μm at 5.27 eV, and at 6.13 eV all of them do, a spread of 0.87 eV. By axis, it is first reached at 5.40 eV along a, 6.13 eV along b and 5.27 eV along c.", "Up to 12 eV, the mean ε₂, smoothed by 0.1 eV, has peaks of 3.9 at 8.1 eV and 4.2 at 9.2 eV.", "The onsets share the error of HSE06's gap. In our tests on crystals other than halides to which it gave 4 to 6 eV, HSE06 missed 14 measured band gaps by 0.4 eV on average, nearly always too narrow, and 28 edges of absorption by as much, either way.", "The remaining notes are on the crystal's structure and ground state.", "The crystal lies 20 meV per atom above another structure of this formula, one from our own calculations in space group P2_1/m."]}, "run_times": {"this_property": ["HSE06 single point with band energies (12 atoms, 36 k-points, bands at 5 k-points): 17 s on 16 vCPUs (AMD EPYC).", "r²SCAN single point with independent-particle optics (12 atoms, 96 k-points, 48-point k-mesh for the optics, 121 bands, k·p interpolation between the k-points): 69 s on 4 vCPUs (Intel Xeon).", "r²SCAN single point with independent-particle optics (12 atoms, 96 k-points, 1 k-point for the optics, 36 empty bands): 26 s on 4 vCPUs (Intel Xeon).", "Together these used 11 vCPU-minutes."]}}